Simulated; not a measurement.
{"formula": "CsRuInH6", "space_group": "P312", "property": "elastic stiffness", "method": {"name": "r²SCAN, from the stresses under strains of about 1% with the atoms relaxed, at 0 K", "program": "dft", "known_error": "In our tests of r²SCAN on semiconductors and insulators without moments, the bulk modulus was typically 6% from the measured one (167 crystals), and the shear modulus 4%, mostly too high (57)."}, "notes": ["The constants are the independent ones, in Voigt's notation, with x along a and y in the plane of a and b.", "The first three moduli are a polycrystal's, as Hill's means of Reuss's and Voigt's bounds, and they give the sound speeds and the Debye temperature. The hydrostatic bulk modulus is a single crystal's, in the limit of zero pressure. The minimum conductivity is Cahill's estimate of what vibrations alone would carry in the same solid fully disordered, at high temperature, and isn't the crystal's.", "An elastically stable crystal can still have unstable vibrations.", "The remaining notes are on the crystal's structure and ground state.", "The gap in r²SCAN is typically 20 to 30% too narrow, by our tests."], "caution": "Some of these results are doubtful; see the notes after them.", "values": {"bulk_modulus_GPa": 39.7, "shear_modulus_GPa": 9.3, "young_modulus_GPa": 25.8, "poisson_ratio": 0.39, "elastically_stable": true, "elastic_constants_GPa": {"C11": 92.0, "C12": 47.0, "C13": 10.5, "C33": 59.7, "C44": 0.9, "C15": -1.1}, "density_g_per_cm3": 4.5, "hydrostatic_bulk_modulus_GPa": 37.3, "bulk_modulus_bounds_GPa": [37.3, 42.2], "shear_modulus_bounds_GPa": [2.0, 16.6], "universal_anisotropy_index": 37, "bulk_over_shear_modulus": 4.29, "young_moduli_along_x_y_z_GPa": [64.5, 64.5, 58.1], "linear_compressibilities_along_x_y_z_per_TPa": [6.09, 6.09, 14.6], "longitudinal_sound_speed_km_per_s": 3.4, "transverse_sound_speed_km_per_s": 1.44, "mean_sound_speed_km_per_s": 1.62, "debye_temperature_K": 198, "minimum_lattice_thermal_conductivity_W_per_m_K": 0.59}, "structure": {"cell": {"a": 4.726, "c": 6.773}, "sites": [["Cs", "1a", 0, 0, 0], ["Ru", "1d", "1/3", "2/3", 0.5], ["In", "1f", "2/3", "1/3", 0.5], ["H", "6l", 0.0839, 0.3759, 0.3407]], "relaxed_in": "r²SCAN", "starting_structure": "a calculated one from the Alexandria database"}, "ground_state": {"method": "r²SCAN", "program": "dft", "energy_above_hull_meV_per_atom": 12, "magnetic_order": "none"}, "notes_on_the_results": {"notes": ["The crystal is so anisotropic that its polycrystal's shear modulus, and what follows from that, is only a rough guide. The stiffness against a strain in the proportions ε₄ = 1, ε₆ = −0.1 is so near zero that a small error could make the crystal unstable.", "With so soft a strain, the shear modulus, and all that follows from that, is rough."]}, "run_times": {"this_property": ["r²SCAN relaxation in a fixed cell for the elastic constants, 4 runs (9 atoms, 180 k-points): from 8 s (6 steps) to 18 s (5 steps) on 16 vCPUs (Intel Xeon), summing to 55 s.", "r²SCAN relaxation in a fixed cell for the elastic constants (9 atoms, 180 k-points, 1 step): 10 s on 4 vCPUs (Intel Xeon).", "Together these used 15 vCPU-minutes."]}}